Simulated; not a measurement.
{"formula": "Ti3MoCo2", "space_group": "P4/mmm", "property": "magnetocrystalline anisotropy and orbital moments", "method": {"name": "r²SCAN with spin–orbit coupling, in the projected form, by second variation, summed by tetrahedra", "program": "dft", "known_error": "On 20 ferromagnetic metals in our tests, given their measured structures and orders, it had the measured easy direction for 16 and the anisotropy constant within a factor of two for 10, but another order can reverse its sign. r²SCAN has no unique form for spins that can tilt. On 60 random magnets with small cells, in the DFT code but with smearing, older PAW data and coarser k-meshes, the spin–orbit part in its multicollinear form, which we trust less, differed from the projected form's by a median of 21%, and had the other sign for 6. In the projected form, second variation came within 10% of self-consistent runs for 56 of the 58 of those that had both."}, "notes": ["The anisotropy is for 0 K, and includes the dipolar energy. We haven't tested the orbital moments against measurements.", "An element's sites are numbered as they come in the structure.", "The remaining notes are on the crystal's structure and ground state.", "r²SCAN puts the magnetic metals Cr, Fe and Co too low in energy beside many of their compounds, so one that has been made can seem unstable, most of all where that element is among its competing phases.", "r²SCAN can give a metal moments that are too large, or that the real one lacks, and can choose the wrong order."], "structure": {"cell": {"a": 3.062, "c": 9.047}, "sites": [["Ti", "1a", 0, 0, 0], ["Ti", "2g", 0, 0, 0.3275], ["Mo", "1d", 0.5, 0.5, 0.5], ["Co", "2h", 0.5, 0.5, 0.1575]], "relaxed_in": "r²SCAN", "starting_structure": "a calculated one from the Alexandria database"}, "values": {"anisotropy_constant_MJ_per_m3": 0.062, "anisotropy_energy_meV_per_magnetic_atom": 0.016, "easy_axis": "c", "direction_is_clear_of_the_k_point_error": true, "orbital_moments_μB": {"spins along c": {"Ti1": -0.013, "Ti2": -0.008, "Co": 0.045}, "spins along a": {"Ti1": -0.016, "Ti2": -0.01, "Co": 0.044}}}, "ground_state": {"method": "r²SCAN", "program": "dft", "energy_above_hull_meV_per_atom": 37, "magnetic_order": "antiferromagnetic"}, "notes_on_the_results": {"notes": ["In the calculated order, spins are parallel out to 6.12 Å, and opposed in all of the Co–Co pairs at 6.20 Å and in none at 6.76 Å. The real crystal's pattern can be another.", "Spin–orbit coupling is added to the collinear state by second variation. In r²SCAN the spin moments within atomic spheres are Ti1 ±0.41, Ti2 ±0.17, Co ±1.32 μB. The magnetic atoms are taken to be those of Co.", "The easy axis is c. Spins at right angles to it, along a, cost 0.0163 meV per magnetic atom more, so K = 0.062 MJ/m³, to within about 0.024 from the k-points and how they are summed.", "In meV per magnetic atom, the energy along a less that along c is made of +0.0186 from spin–orbit coupling in second variation with smearing, +0.0029 from removing the smearing and −0.0052 from the dipolar fields between the atoms (without a sample's shape). Half the change in each element's spin–orbit energy is Ti −0.0044, Mo +0.0324, Co −0.0104. That splits what two elements cause together equally between them, and would add up to the first part if second order were exact.", "Orbital moments are means over a site's atoms, projected on orthogonalised (Löwdin) atomic orbitals, in second variation, and positive where parallel to the atom's spin.", "The dipolar part is summed over the spin density of the run without spin–orbit coupling. It leaves out each atom's field on itself, taking an atom to be all the points that lie nearest to it. With touching spheres as the atoms, it would be −0.0045 meV per magnetic atom, in place of −0.0052.", "In its projected form, r²SCAN sees the spin density only along the direction that is being tested, so a tilt of the spins away from that direction has no exchange field.", "The finest k-mesh has 1,936 points. The directions' energies are summed on it by tetrahedra, which have no smearing but converge more slowly with the k-mesh. The density, the spin and orbital moments and the elements' shares have a Gaussian smearing of 0.1 eV. The PAW data and the cutoff, of 561 eV, are the defaults of the DFT code."]}, "run_times": {"this_property": ["r²SCAN single point (12 atoms, 242 k-points, spin-polarised): 1.8 min on 4 vCPUs (Intel Xeon).", "NumPy and SciPy, dipolar sum over the spin density: 17 s on 4 vCPUs (Intel Xeon).", "r²SCAN single point with force-theorem magnetic anisotropy, continued from the converged state, 2 runs (12 atoms, 242 k-points, spin-polarised): 4.0 min and 15 min (1,936-point k-mesh for the non-self-consistent bands) on 4 vCPUs (Intel Xeon).", "Together these used 83 vCPU-minutes."]}}